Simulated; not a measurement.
{"material": "amorphous SiO₂/largely crystalline HfO₂ with an oxide layer of 75% Ho and 25% U", "family": "dipole layers between amorphous silica and largely crystalline hafnia", "design": {"dopant": "U", "codopant": "Ho", "share": 75}, "added_cations_1e14_per_cm2": {"Ho": 5.44, "U": 1.81}, "method": "Learned potentials made this structure. NEP89 quenched the two films, and PET-MAD relaxed them, and then, with every mass set to 25 u, melted the middle of the stack at 5000 K, held it at 3200 K for 4.5 ps, cooled it to 1400 K in 9 ps and then to 100 K, and relaxed it. r²SCAN in our DFT code at 500 eV (PAW, Γ point, dipole correction) then relaxed it for up to 12 steps, towards 0.12 eV/Å. Atoms tagged 0 stayed where the potentials put them, and those tagged 2 moved as one body. The undoped stacks' and crystalline oxides' values were calculated beforehand in our DFT code, with the same PAW files. A threshold shift is the vacuum step of a blank, which is the same stack with a layer of HfO₂, less this stack's. The learned potential is poor for open 4f shells, so it melted Y in place of Ho, and only the DFT relaxation tells the two apart. There Ho is trivalent, with its 4f electrons held in the core, so their levels are left out of the gap.", "check_against_measurements": "This method missed its check: for six elements, differences between mean shifts were 0.32 V off, where 0.25 was allowed and predicting no change gives 0.44. That supports a large change's direction, and not its size. The other quantities are unchecked. No measured shift was compared for Ho. No measured shift was compared for U.", "limits": "There is no silicon channel, gate metal or fixed charge, and the layer was put at the interface by hand. The potentials have no explicit long-range electrostatics. PET-MAD's energies favour large dipoles more than r²SCAN's do, so it probably exaggerates differences between layers. The slab's free faces can set its gap. The melt's height is fixed by an assumed volume for each oxide, which the added thickness mostly repeats.", "note": "This is one small glass. Its step scatters from glass to glass by 0.6 to 1.2 V, depending on the layer, so only the mean of many is a prediction. A state's shares are as our DFT code divides it among the atoms, and another division would give other shares.", "caution": "Some of these results are doubtful; see the notes after them.", "zero_of_the_shifts": "The blank only adds HfO₂ to HfO₂, which should shift nothing, yet its vacuum step lies 0.26 ± 0.05 V from that of the stack with no layer, for an unknown cause. So the zero of these shifts is unsure by about that much, and those from the blank were mostly more negative than the measured ones. This layer's mean shift is negative from the blank and positive from the stack with no layer, so the calculation doesn't show which way it moves a threshold.", "threshold_shift_of_all_cells_V": {"mean": -0.225, "standard_error": 0.073, "cells": 126, "mean_from_the_stack_with_no_layer": 0.042}, "r2SCAN": {"vacuum_step_hafnia_less_silica_eV": -1.238, "slab_gap_eV": 1.595, "highest_filled_state_shares": {"Si": 0.0, "O": 0.95, "Hf": 0.04, "Ho": 0.0, "U": 0.0}, "lowest_empty_state_shares": {"Si": 0.0, "O": 0.09, "Hf": 0.0, "Ho": 0.0, "U": 0.91}, "threshold_shift_V": -0.784, "largest_force_left_eV_per_angstrom": 0.798, "dopants": {"Ho": {"effective_coordination_number": 5.69, "oxygen_bond_angstrom": 2.265, "share_of_its_oxygens_on_Si": 0.52, "share_of_its_oxygens_on_Hf": 0.55}, "U": {"effective_coordination_number": 3.17, "oxygen_bond_angstrom": 1.92, "share_of_its_oxygens_on_Si": 0.0, "share_of_its_oxygens_on_Hf": 0.57}}, "Si_O_Si_bridges": 39, "oxygens_on_one_Si": 19, "O_O_bonds": 0}, "structure_from_the_learned_potentials": {"cell_angstrom": [10.5, 10.5, 30.0], "elements": "Si O Si O Si O Si Si O O O Si O Si O O O Si O O O O Si O Si O O O O Si O O O O O O Si Si Si Si Si O O O O O Si O O O O O O O O O Si O O O Si Si O O O Si O Si O O Si Si O O Hf Hf O O Hf O Hf O O O O Hf Hf O Hf O Hf O O Hf O O O O O Hf O Hf O O O O Hf O O O O Hf O O Hf O O Hf Hf O O Hf O Hf Hf O Hf O O O Hf O O O Hf O O O O O O Hf Hf O O O O O Ho Ho Ho O U O Ho O U O O Ho O Ho O O O O O", "tags": "01010000111111011111110110011001001011101000011110000010000101001101001012122112212112211222111221112121111122121111221112221212122122122212122211111111111111111111111", "positions_angstrom": [[3.743, 9.258, 7.562], [5.017, 4.006, 11.204], [0.996, 9.025, 6.72], [3.611, 1.806, 11.294], [5.669, 6.847, 7.728], [3.729, 0.395, 7.775], [1.188, 6.043, 6.401], [9.689, 3.949, 6.169], [9.317, 8.526, 16.466], [4.267, 8.788, 14.942], [9.376, 4.285, 12.442], [8.726, 1.153, 9.622], [1.207, 8.197, 10.802], [1.529, 4.564, 11.185], [6.398, 7.084, 9.153], [7.115, 3.132, 12.463], [1.818, 7.163, 16.482], [8.28, 3.685, 11.417], [0.237, 4.636, 10.22], [8.887, 10.401, 10.582], [1.408, 10.082, 18.512], [1.294, 3.63, 12.487], [3.985, 4.706, 6.522], [10.21, 7.554, 12.812], [2.544, 0.574, 11.641], [5.349, 4.508, 5.596], [6.988, 3.467, 7.43], [8.838, 2.524, 10.499], [3.555, 10.235, 12.708], [10.188, 5.199, 8.835], [9.614, 4.097, 7.797], [1.427, 1.027, 12.672], [8.946, 6.193, 9.12], [3.477, 3.138, 6.761], [1.837, 6.004, 11.858], [4.702, 2.614, 8.842], [5.758, 4.112, 12.657], [8.367, 9.163, 15.379], [4.043, 3.071, 10.311], [4.295, 1.884, 7.458], [5.666, 1.454, 19.435], [2.595, 9.152, 6.412], [4.532, 5.652, 7.772], [8.241, 4.316, 5.464], [0.747, 9.041, 8.331], [2.682, 3.965, 10.2], [1.216, 7.451, 12.252], [7.872, 7.344, 11.364], [7.697, 8.094, 14.302], [8.18, 1.117, 6.426], [0.695, 7.567, 6.054], [9.844, 1.242, 8.435], [0.072, 10.287, 6.232], [0.232, 5.026, 5.583], [2.048, 0.014, 10.228], [2.716, 5.594, 5.997], [6.854, 4.629, 6.279], [5.634, 1.477, 6.645], [7.288, 1.22, 8.837], [7.274, 2.659, 15.761], [9.772, 1.103, 6.784], [0.116, 3.557, 13.681], [5.046, 8.304, 7.225], [3.22, 8.6, 8.955], [7.489, 4.874, 10.639], [7.638, 6.426, 10.066], [6.85, 6.189, 6.788], [1.776, 9.051, 9.58], [0.929, 5.877, 8.012], [10.278, 2.436, 5.985], [3.04, 9.327, 14.033], [7.044, 1.832, 7.34], [8.919, 3.49, 18.67], [3.019, 3.038, 22.523], [5.098, 9.98, 16.567], [1.77, 6.53, 24.11], [5.874, 4.785, 24.533], [9.292, 8.244, 20.925], [5.288, 8.017, 18.984], [0.624, 4.781, 24.536], [1.771, 3.032, 24.11], [1.768, 1.146, 20.482], [8.269, 3.032, 22.524], [4.291, 1.4, 20.341], [6.848, 4.771, 20.725], [9.682, 8.28, 23.005], [7.021, 3.033, 24.11], [4.182, 8.251, 20.8], [8.264, 9.969, 20.447], [0.626, 8.281, 24.53], [4.433, 8.284, 23.005], [5.548, 10.034, 22.72], [1.569, 4.805, 20.778], [0.058, 4.804, 19.302], [6.924, 0.328, 12.97], [0.626, 1.283, 24.532], [8.268, 6.536, 22.523], [9.435, 1.371, 20.752], [6.475, 6.321, 18.869], [2.595, 3.069, 20.332], [3.067, 4.786, 24.482], [5.262, 4.794, 19.332], [0.296, 6.529, 22.72], [1.614, 8.331, 20.454], [3.446, 3.895, 18.552], [2.203, 8.124, 13.347], [0.198, 1.109, 18.924], [0.986, 2.992, 19.106], [0.299, 3.033, 22.719], [3.017, 10.032, 22.522], [1.336, 2.742, 14.763], [9.683, 4.781, 23.006], [5.788, 0.63, 18.086], [4.124, 4.757, 20.93], [2.751, 9.908, 20.074], [6.188, 5.542, 13.255], [8.318, 1.286, 24.481], [1.77, 10.031, 24.107], [0.323, 0.943, 15.035], [9.304, 10.07, 18.814], [7.741, 5.568, 15.603], [9.684, 1.283, 23.006], [5.875, 1.283, 24.535], [7.019, 6.534, 24.108], [7.964, 3.093, 20.388], [3.068, 8.283, 24.48], [2.621, 6.62, 20.49], [3.067, 1.284, 24.475], [1.375, 6.362, 18.854], [8.315, 4.784, 24.478], [4.433, 4.784, 23.006], [9.33, 4.753, 20.927], [8.318, 8.283, 24.482], [8.267, 10.034, 22.524], [7.986, 6.579, 20.355], [5.547, 3.033, 22.721], [3.018, 6.533, 22.523], [5.876, 8.286, 24.532], [7.111, 10.189, 15.782], [0.294, 10.032, 22.72], [4.916, 1.003, 15.174], [4.435, 1.283, 23.004], [7.021, 10.033, 24.111], [5.547, 6.535, 22.718], [9.528, 2.329, 14.106], [6.91, 1.121, 20.449], [0.551, 4.711, 17.212], [10.262, 4.846, 14.62], [3.226, 1.952, 13.979], [5.905, 6.701, 15.292], [9.048, 4.059, 16.404], [5.861, 8.177, 17.007], [6.937, 1.518, 14.368], [4.998, 3.174, 13.731], [8.609, 9.183, 12.258], [3.921, 6.465, 18.86], [2.472, 5.511, 17.105], [10.393, 1.39, 16.86], [4.205, 5.5, 16.177], [8.646, 6.09, 13.624], [6.137, 2.985, 19.078], [0.088, 8.236, 18.213], [2.165, 10.407, 14.95], [9.264, 10.179, 14.384], [3.952, 9.452, 18.365], [6.893, 8.506, 20.102], [9.277, 6.434, 18.874]]}, "structure_after_r2SCAN": {"cell_angstrom": [10.5, 10.5, 30.0], "elements": "Si O Si O Si O Si Si O O O Si O Si O O O Si O O O O Si O Si O O O O Si O O O O O O Si Si Si Si Si O O O O O Si O O O O O O O O O Si O O O Si Si O O O Si O Si O O Si Si O O Hf Hf O O Hf O Hf O O O O Hf Hf O Hf O Hf O O Hf O O O O O Hf O Hf O O O O Hf O O O O Hf O O Hf O O Hf Hf O O Hf O Hf Hf O Hf O O O Hf O O O Hf O O O O O O Hf Hf O O O O O Ho Ho Ho O U O Ho O U O O Ho O Ho O O O O O", "tags": "01010000111111011111110110011001001011101000011110000010000101001101001012122112212112211222111221112121111122121111221112221212122122122212122211111111111111111111111", "positions_angstrom": [[3.743, 9.258, 7.562], [5.008, 3.984, 11.194], [0.996, 9.025, 6.72], [3.479, 1.867, 11.269], [5.669, 6.847, 7.728], [3.729, 0.395, 7.775], [1.188, 6.043, 6.401], [9.689, 3.949, 6.169], [9.466, 8.443, 16.248], [4.293, 8.765, 14.707], [9.391, 4.25, 12.312], [8.725, 1.072, 9.603], [1.208, 8.169, 10.744], [1.578, 4.561, 11.076], [6.398, 7.084, 9.153], [7.124, 3.048, 12.387], [2.598, 6.315, 15.489], [8.282, 3.614, 11.338], [0.25, 4.597, 10.179], [8.846, 10.266, 10.493], [1.24, 9.938, 18.145], [1.368, 3.524, 12.292], [3.985, 4.706, 6.522], [10.194, 7.505, 12.708], [2.442, 0.594, 11.557], [5.349, 4.508, 5.596], [6.988, 3.467, 7.43], [8.885, 2.393, 10.535], [3.505, 10.259, 12.564], [10.188, 5.199, 8.835], [9.614, 4.097, 7.797], [1.282, 0.907, 12.598], [8.946, 6.193, 9.12], [3.477, 3.138, 6.761], [1.844, 5.97, 11.811], [4.702, 2.614, 8.842], [5.786, 4.041, 12.626], [8.431, 9.046, 15.228], [4.027, 3.094, 10.276], [4.295, 1.884, 7.458], [5.608, 1.2, 19.2], [2.595, 9.152, 6.412], [4.532, 5.652, 7.772], [8.241, 4.316, 5.464], [0.747, 9.041, 8.331], [2.732, 4.045, 10.059], [1.202, 7.413, 12.177], [7.827, 7.168, 11.386], [7.758, 7.945, 14.212], [8.18, 1.117, 6.426], [0.695, 7.567, 6.054], [9.844, 1.242, 8.435], [0.072, 10.287, 6.232], [0.232, 5.026, 5.583], [1.989, 0.039, 10.141], [2.716, 5.594, 5.997], [6.854, 4.629, 6.279], [5.634, 1.477, 6.645], [7.288, 1.22, 8.837], [7.301, 2.436, 15.58], [9.772, 1.103, 6.784], [0.226, 3.519, 13.487], [5.046, 8.304, 7.225], [3.22, 8.6, 8.955], [7.472, 4.747, 10.496], [7.611, 6.339, 10.035], [6.85, 6.189, 6.788], [1.776, 9.046, 9.556], [0.929, 5.877, 8.012], [10.278, 2.436, 5.985], [3.047, 9.303, 13.878], [7.044, 1.832, 7.34], [8.852, 3.306, 18.214], [2.92, 2.874, 22.03], [5.109, 9.796, 16.307], [1.671, 6.366, 23.616], [5.774, 4.62, 24.04], [9.212, 8.141, 20.344], [5.193, 7.86, 18.619], [0.524, 4.617, 24.042], [1.672, 2.868, 23.616], [1.65, 0.97, 20.112], [8.169, 2.868, 22.03], [4.166, 1.17, 19.973], [6.736, 4.573, 20.162], [9.583, 8.116, 22.512], [6.921, 2.869, 23.617], [4.028, 8.113, 20.341], [7.976, 9.835, 19.974], [0.527, 8.117, 24.036], [4.334, 8.12, 22.512], [5.448, 9.87, 22.226], [1.466, 4.713, 20.31], [0.004, 4.711, 18.826], [6.839, 0.159, 12.799], [0.526, 1.119, 24.039], [8.168, 6.371, 22.03], [9.314, 1.214, 20.314], [6.4, 6.179, 18.386], [2.444, 2.894, 19.975], [2.967, 4.622, 23.988], [5.216, 4.578, 18.715], [0.197, 6.365, 22.226], [1.472, 8.16, 20.015], [3.209, 3.604, 18.092], [2.159, 8.137, 13.244], [0.044, 0.978, 18.563], [0.808, 2.826, 18.842], [0.199, 2.869, 22.226], [2.918, 9.868, 22.028], [1.443, 2.682, 14.597], [9.584, 4.616, 22.513], [5.975, 0.028, 18.16], [4.043, 4.509, 20.372], [2.625, 9.762, 19.66], [6.241, 5.443, 13.239], [8.218, 1.122, 23.988], [1.67, 9.867, 23.613], [0.364, 0.832, 14.732], [9.074, 10.012, 18.396], [7.944, 5.259, 15.454], [9.584, 1.119, 22.512], [5.776, 1.118, 24.042], [6.92, 6.369, 23.615], [7.899, 2.928, 19.931], [2.968, 8.119, 23.987], [2.517, 6.46, 19.976], [2.968, 1.12, 23.981], [1.342, 6.253, 18.248], [8.215, 4.62, 23.985], [4.334, 4.62, 22.513], [9.231, 4.584, 20.451], [8.219, 8.119, 23.988], [8.168, 9.87, 22.031], [7.861, 6.367, 19.899], [5.447, 2.869, 22.228], [2.918, 6.369, 22.03], [5.776, 8.121, 24.039], [7.175, 10.079, 15.631], [0.195, 9.868, 22.226], [4.983, 0.921, 15.031], [4.336, 1.119, 22.51], [6.922, 9.869, 23.617], [5.447, 6.371, 22.225], [9.608, 2.32, 13.94], [6.781, 1.082, 20.325], [0.675, 4.35, 16.856], [10.437, 4.813, 14.403], [3.306, 1.851, 13.852], [6.1, 6.253, 15.377], [9.25, 3.622, 16.034], [5.876, 8.027, 16.689], [6.98, 1.333, 14.188], [5.014, 3.097, 13.677], [8.554, 9.02, 12.146], [3.861, 6.282, 18.442], [2.644, 4.958, 16.682], [10.282, 1.376, 16.508], [4.781, 4.858, 16.469], [8.748, 6.005, 13.554], [5.978, 2.67, 18.587], [-0.132, 8.137, 18.26], [2.228, 10.39, 14.825], [9.226, 10.117, 14.166], [3.824, 9.297, 17.914], [6.734, 8.22, 19.863], [9.167, 6.248, 18.442]]}, "notes_on_the_results": {"known_limit": "Where our DFT code holds a lanthanide's 4f shell in the core, it uses pslibrary's PAW files with an added f projector. That projector was set by agreement with VASP, so a repeat in VASP isn't wholly independent. "}, "run_times": ["melt and quench of 2 cells with the learned potential PET-MAD, 64 runs (167 atoms): 2,405 to 5,706 s each on 4 vCPUs (AMD EPYC, Intel Xeon).", "r²SCAN relaxation in our DFT code, 128 runs (167 atoms): 357 to 2,439 s each on 16 vCPUs (AMD EPYC, Intel Xeon).", "HSE06 single point in our DFT code, 4 runs (167 atoms): 671 to 1,507 s each on 16 vCPUs (AMD EPYC, Intel Xeon)."]}